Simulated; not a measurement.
{"step": "CH3C(C)CHC(CH3)CHO* → CH3C(C)CC(CH3)CHO* + H*", "face": "Ru(10-11)", "about": "Part of a network of reactions for the thermal atomic layer deposition of Ru on itself. The slab was cut from the crystal at rev-vdW-DF2's lattice (a = 2.711, c = 4.276 Å), and is 6.5 Å thick, with its lowest 50% of atoms held. In rev-vdW-DF2 its surface energy is 10% above that of the lowest face that was tried, (0001). In rev-vdW-DF2's tests of this slab with Cl, CO and an adatom, a finer k-mesh than the energies' moved an energy of adsorption by up to 0.02 eV (1.0%), a wider cell (where the site was the same) by 0.008 eV (0.4%), and more held layers by 0.09 eV (4.8%), where the percentages are of those energies' mean size.", "method": "Plane-wave PAW DFT in our DFT code. rev-vdW-DF2 made the structures and vibrations, from starts that learned potentials proposed, and r²SCAN+rVV10, optB88-vdW and RPBE are single points on those structures. optB88-vdW is close kin to rev-vdW-DF2, so their agreement shows little, and RPBE has no dispersion, so it binds large fragments too weakly. A star marks what is adsorbed. Each fragment is alone in its cell on a clean face, where a film that grows is crowded and rough. Energies are electronic, with no zero-point energy unless they say so. The slab is Ru56, with its lowest 28 atoms held, in a cell of 0.93 nm² by 25 Å, with a dipole correction. Its k-mesh is 2×2 shifted for structures and 3×3 for energies, which are extrapolated from a Gaussian smearing of 0.2 eV. Each energy had a search for lower electronic states. rev-vdW-DF2's also tested for a magnet, and the other methods have spin only where it found one. Wavenumbers are with the slab held still, so by the reduced mass the stretch of a bond to one of its atoms is too low, by up to about half where that atom is much the lighter. Reactants and products are each at their lowest found, and apart, from runs that aren't among those timed here. Atoms count as bonded within 1.22 times the sum of their covalent radii plus 0.1 Å, and hollows of different stacking aren't told apart.", "search": "The learned potential PET-MAD began 18 scans and 40 guesses with the bonds half made, and refined the lowest, which it also tried at 24 other places. Another learned potential climbed from 32 copies of the lowest tops. DFT tried 3 of the lowest paths, and a lower one may exist. Moves between sites and conformers are taken to be faster than the step. One calculator jumped between all these structures, which is the likely cause of any warning on its trajectory's energy.", "known_errors": ["Against 15 barriers of small molecules on Ru, Rh, Ir and NiAl, derived from measurements (three are those of functionals that match molecular beams, one of them RPBE), the mean absolute error was 0.41 eV (46% of the mean size) in rev-vdW-DF2, 0.50 (55%) in r²SCAN+rVV10, 0.35 (39%) in optB88-vdW and 0.16 (18%) in RPBE. On average rev-vdW-DF2 put the 7 from the gas 0.56 eV (77%) too low, the 5 splittings on the surface 0.29 eV (31%) too low and the 3 recombinations 0.28 eV (22%) too high. In rev-vdW-DF2, 29 differences between them of over 0.2 eV (0.87 on average) were 58% off, and 86% had the right sign. So rev-vdW-DF2 missed our pass mark (0.2 eV and 25%, with differences under 50% off and 85% right in sign). RPBE met it. Trends between faces are barely tested. No measured case had a halogen, a precursor or a large ligand, or was on Mo or a silicide.", "A random 162 steps were searched again on PET-MAD alone, about three times as hard and from another seed. In rev-vdW-DF2 its top was over 0.1 eV lower (about 14% of a typical barrier) in 24, and that much higher in 11. Only 10 of the lower ones were converged saddles that lead to the products, and those were at most 0.5 eV lower.", "As a test of the program alone, VASP made r²SCAN+rVV10 single points on the same structures for 1099 steps of smaller fragments without spin. Its barriers differed from our DFT code's by a mean 0.004 eV (0.6% of their mean size), and by at most 0.03."], "outcome": "The top is a saddle that was converged on DFT's forces, with a negative curvature along its mode. DFT relaxations from its two sides gave the structures before and after it. Those could stop at 0.05 eV/Å, so either may be a shelf and no true minimum.", "top_above_the_reactants_eV": {"rev-vdW-DF2": 0.66, "r²SCAN+rVV10": 0.68, "optB88-vdW": 0.74, "RPBE": 0.66, "range": "0.08 eV, 12% of their mean size (0.08 eV without RPBE)"}, "reaction_energy_eV": {"rev-vdW-DF2": -0.27, "r²SCAN+rVV10": -0.35, "optB88-vdW": -0.11, "RPBE": -0.22, "range": "0.24 eV, 101% of their mean size (0.24 eV without RPBE)", "signs": "agree"}, "rates": {"about": "By transition-state theory, at kT/h over the highest in free energy of the top and the two sides, with no tunnelling, diffusion or count of equivalent paths. Where two fragments meet, a constant is per site, and is to be multiplied by both coverages. The adsorbate's atoms vibrate harmonically on a rigid slab, with imaginary modes and those under 50 cm⁻¹ raised to that, which understates the entropy of what is loosely bound.", "°C": [200, 300, 400], "forward": {"rev-vdW-DF2_zero_point_change_to_the_top_eV": -0.12, "rev-vdW-DF2_prefactor_over_the_top_at_300_°C_per_s": "1.0e+13", "log10_rate_constant_per_s": {"rev-vdW-DF2": [7.1, 8.2, 9.0], "r²SCAN+rVV10": [6.9, 8.1, 8.9], "optB88-vdW": [6.3, 7.6, 8.4], "RPBE": [7.2, 8.3, 9.0], "range": [0.9, 0.7, 0.6], "range_without_RPBE": [0.8, 0.6, 0.6]}}, "backward": {"rev-vdW-DF2_zero_point_change_to_the_top_eV": 0.04, "rev-vdW-DF2_prefactor_over_the_top_at_300_°C_per_s": "6.7e+12", "log10_rate_constant_per_s": {"rev-vdW-DF2": [2.4, 4.2, 5.5], "r²SCAN+rVV10": [1.3, 3.4, 4.8], "optB88-vdW": [3.3, 5.0, 6.2], "RPBE": [3.0, 4.7, 6.0], "range": [2.0, 1.6, 1.4], "range_without_RPBE": [2.0, 1.6, 1.4]}}}, "in_rev-vdW-DF2": {"apart": {"CH3C(C)CHC(CH3)CHO*": "C to 4 Ru; C to 1 Ru (×3); C to 2 Ru; O to 2 Ru", "CH3C(C)CC(CH3)CHO*": "C to 4 Ru; C to 1 Ru (×2); C to 3 Ru; C to 2 Ru; H to 1 Ru; O to 2 Ru", "H*": "H to 3 Ru"}, "along_the_path": {"before": {"eV_against_the_top_on_the_structures_mesh": -0.2, "parting_C7–H8_Å": 1.15, "bonded": "C to 4 Ru; C to 1 Ru (×3); C to 2 Ru; H to 1 Ru; O to 2 Ru"}, "top": {"eV_against_the_top_on_the_structures_mesh": 0.0, "parting_C7–H8_Å": 1.5, "bonded": "C to 4 Ru; C to 1 Ru (×3); C to 2 Ru; H to 1 Ru; O to 2 Ru"}, "after": {"eV_against_the_top_on_the_structures_mesh": -0.7, "parting_C7–H8_Å": 2.58, "bonded": "C to 4 Ru; C to 1 Ru (×3); C to 2 Ru; H to 3 Ru; O to 2 Ru"}}, "at_the_top": {"bonds_to_the_slab_Å": {"C1–Ru(s)": [2.07, 2.16, 2.16, 2.31], "C2–Ru(s)": [2.23], "C7–Ru(s)": [2.14, 2.2], "H8–Ru(s)": [1.68], "C9–Ru(s)": [2.22], "C14–Ru(s)": [2.25], "O16–Ru(s)": [2.1, 2.12]}, "own_bonds_Å": {"C1–C2": 1.45, "C2–C3": 1.51, "C2–C7": 1.46, "C7–C9": 1.48, "C9–C10": 1.51, "C9–C14": 1.45, "C14–O16": 1.38}, "bader_charge_e": -1.35, "bader_charges_e": {"C1": -0.57, "C2": -0.04, "C3": 0.03, "C7": -0.25, "C9": -0.08, "C10": 0.04, "C14": 0.39, "O16": -0.99}, "work_function_eV": {"clean": 5.2, "with_it": 4.25}, "d_band_centre_of_the_bonded_atoms_when_clean_eV": -1.38, "largest_move_of_a_slab_atom_Å": 0.2, "wavenumbers_cm-1": "867i 104 134 138 152 213 224 257 297 303 323 350 371 402 427 482 522 552 609 630 714 771 795 916 960 982 993 999 1042 1159 1207 1226 1293 1331 1344 1357 1413 1417 1429 1449 1763 2923 2930 2988 2991 2996 3018 3031", "structure_Å": "C1 0.00 0.00 0.90; C2 0.67 -0.87 1.86; C3 -0.10 -1.55 2.96; H4 -0.06 -2.65 2.91; H5 0.28 -1.23 3.94; H6 -1.16 -1.25 2.90; C7 2.11 -1.02 1.64; H8 2.52 0.42 1.62; C9 3.03 -2.05 2.16; C10 2.69 -3.06 3.24; H11 3.53 -3.77 3.35; H12 2.53 -2.56 4.21; H13 1.80 -3.65 2.99; C14 4.43 -1.83 1.84; H15 5.19 -2.40 2.38; O16 4.82 -0.54 1.50; Ru(s) 1.07 1.34 -0.26; Ru(s) 1.09 -1.46 -0.26; Ru(s) -1.54 1.27 0.07; Ru(s) -1.56 -1.45 0.01; Ru(s) 3.29 0.01 0.18; Ru(s) 3.38 -2.84 0.12; Ru(s) 5.93 -0.09 -0.25"}}, "run_times": ["a search for a fragment's poses with the learned potential PET-MAD (72 atoms): 406 s on 16 vCPUs (AMD EPYC).", "a search for a step's saddles with the learned potential PET-MAD (72 atoms): 1,042 s on 16 vCPUs (Intel Xeon).", "rev-vdW-DF2 search for a saddle and its ends in our DFT code, with the learned potential PET-MAD choosing the steps (72 atoms): 711 s on 16 vCPUs (AMD EPYC).", "rev-vdW-DF2 relaxation of a slab in our DFT code (56 atoms): 27 s on 16 vCPUs (AMD EPYC).", "rev-vdW-DF2 single point on a slab in our DFT code, with a search for lower electronic states, 3 runs (56 to 72 atoms): 19 to 529 s each on 16 vCPUs (AMD EPYC).", "r²SCAN+rVV10 single point on a slab in our DFT code, with a search for lower electronic states, 2 runs (56 to 72 atoms): 107 to 485 s each on 16 vCPUs (AMD EPYC, Intel Xeon).", "optB88-vdW single point on a slab in our DFT code, with a search for lower electronic states, 2 runs (56 to 72 atoms): 68 to 95 s each on 16 vCPUs (Intel Xeon).", "RPBE single point on a slab in our DFT code, with a search for lower electronic states, 2 runs (56 to 72 atoms): 29 to 41 s each on 16 vCPUs (AMD EPYC).", "searches for saddles and their ends with a learned potential, and not DFT (72 atoms): 17 s on one shared H100.", "rev-vdW-DF2 force constants of an adsorbate by finite differences in our DFT code, 3 runs (72 atoms): 690 to 1,411 s each on 16 vCPUs (Intel Xeon)."]}